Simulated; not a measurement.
{"formula": "Mg3Cr3O8", "space_group": "R-3m", "property": "electric field gradients and quadrupole couplings", "method": {"name": "r²SCAN+U (U = 1 eV on Cr)", "program": "dft", "known_error": "In our tests on 74 crystals, none a known magnet or with a U, 83 quadrupole couplings lay typically 10% from the measured ones, but small ones can be far off, and in four salts with nearly degenerate d orbitals Fe's Mössbauer splittings were mostly 1.6 to 3 times too large."}, "notes": ["The gradients are for atoms at rest. Vzz is the tensor's principal value of largest size. A coupling is the size of eQVzz/h, for the isotope's tabulated quadrupole moment Q (Stone, IAEA, INDC(NDS)-0833, 2021). A site's number counts its element's sites in the structure's order.", "The gradients are those of the magnetic state, whose order, uneven filling of the orbitals or slight distortion can give a site a gradient or an asymmetry that the structure's symmetry forbids. Where it makes a site's atoms differ, the largest is given. An NQR line leaves out the hyperfine field of that order, which would split it.", "The remaining notes are on the crystal's structure and ground state.", "r²SCAN+U can choose the wrong magnetic order, or give one to a crystal that really has none."], "caution": "Some of these results are doubtful; see the notes after them.", "values": {"sites": {"Mg1": {"Vzz_1e21_V_per_m2": -0.42, "asymmetry": 0.0, "Vzz_axis": "along c", "isotope": "25Mg", "quadrupole_coupling_size_MHz": 2.04, "highest_NQR_line_MHz": 0.613}, "Mg2": {"Vzz_1e21_V_per_m2": 0.12, "asymmetry": 0.0, "Vzz_axis": "along c (towards a neighbouring O)", "isotope": "25Mg", "quadrupole_coupling_size_MHz": 0.561, "highest_NQR_line_MHz": 0.168}, "Cr": {"Vzz_1e21_V_per_m2": -2.18, "asymmetry": 0.93, "isotope": "53Cr", "quadrupole_coupling_size_MHz": 7.89, "highest_NQR_line_MHz": 4.48}, "O1": {"Vzz_1e21_V_per_m2": -0.91, "asymmetry": 0.0, "isotope": "17O", "quadrupole_coupling_size_MHz": 0.562, "highest_NQR_line_MHz": 0.169}, "O2": {"Vzz_1e21_V_per_m2": -2.87, "asymmetry": 0.5, "isotope": "17O", "quadrupole_coupling_size_MHz": 1.78, "highest_NQR_line_MHz": 0.51}}}, "structure": {"cell": {"a": 5.9, "c": 14.407}, "sites": [["Mg", "3a", 0, 0, 0], ["Mg", "6c", 0, 0, 0.3789], ["Cr", "9d", 0.5, 0, 0.5], ["O", "6c", 0, 0, 0.2405], ["O", "18h", 0.1531, 0.8469, 0.0924]], "relaxed_in": "r²SCAN+U (U = 1 eV on Cr)", "starting_structure": "a calculated one from the Alexandria database"}, "ground_state": {"method": "r²SCAN+U", "program": "dft", "energy_above_hull_meV_per_atom": 19, "magnetic_order": "ferromagnetic"}, "notes_on_the_results": {"notes": ["At Cr, O1 and O2, a coarser mesh of k-points may change the gradient by up to a quarter, or by 0.04 × 10²¹ V/m² where it is small.", "Where the asymmetry is near 1, Vzz's sign and axis say little.", "The remaining notes are on the crystal's structure and ground state.", "The electrons with a U may settle in several states, and this is the lowest that a search found in this cell.", "The crystal comes out as a metal with its U, which suits insulators: a U favours moments, and an order of charges or orbitals that would open a gap can be missed."]}, "run_times": {"this_property": ["r²SCAN+U single point with electric field gradients, 2 runs (14 atoms, spin-polarised): 13 s (676 k-points) and 30 s (11×11×11 k-mesh) on 16 vCPUs (AMD EPYC)."]}}